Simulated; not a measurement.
{"formula": "MnFe2Cl8", "space_group": "C2/m", "property": "altermagnetism and spin splitting", "method": {"name": "r²SCAN+U+rVV10 (U = 1.7 eV on Mn and 2.5 eV on Fe)", "program": "dft", "known_error": "Its classing of a given order agreed with a second analysis for all 137 antiferromagnets in our tests, so it is as sure as the calculated order and structure."}, "notes": ["The remaining notes are on the crystal's structure and ground state.", "In our tests on five chlorides and bromides, the gap in r²SCAN with a U was up to 1.5 eV too narrow.", "r²SCAN+U+rVV10 can choose the wrong magnetic order, or give one to a crystal that really has none."], "caution": "The crystal's structure or ground state is in some doubt; see the notes after the results.", "values": {"is_altermagnet": false, "largest_spin_moment_within_a_sphere_μB": 4.45}, "structure": {"cell": {"a": 12.679, "b": 7.42, "c": 6.017, "beta": 93.77}, "sites": [["Mn", "2a", 0, 0, 0], ["Fe", "4i", 0.1768, 0, 0.6258], ["Cl", "4i", 0.1677, 0, 0.2545], ["Cl", "4i", 0.3408, 0, 0.7394], ["Cl", "8j", 0.0864, 0.231, 0.7609]], "relaxed_in": "r²SCAN+U+rVV10 (U = 1.7 eV on Mn and 2.5 eV on Fe)", "starting_structure": "a calculated one from the Alexandria database"}, "ground_state": {"method": "r²SCAN+U+rVV10", "program": "dft", "energy_above_hull_meV_per_atom": 52, "magnetic_order": "antiferromagnetic"}, "notes_on_the_results": {"notes": ["In the calculated order, spins are opposed in all of the Fe–Mn pairs at 3.28 Å and in all at 4.25 Å. The real crystal's pattern can be another.", "It isn't an altermagnet, since a translation takes one spin's atoms to the other's, which makes the two spins' bands the same at every k-point. None of the orders that were searched is one.", "The remaining notes are on the crystal's structure and ground state.", "The crystal's relaxation moved far from the starting structure."]}}